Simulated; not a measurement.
{"formula": "ZnN2H4Te", "space_group": "P2_1", "property": "infrared spectrum", "method": {"name": "r²SCAN+rVV10, from the harmonic vibrations at Γ and the Born charges, with the response to a field in r²SCAN", "program": "dft", "known_error": "In our tests of r²SCAN on 200 measured infrared and Raman lines of 41 crystals, half of the frequencies were within 1.6% and nine in ten within 7%, soft ones worst, but no intensity was compared with a measurement."}, "notes": ["By symmetry, the optical modes are 23A + 22B, seen in both Raman and infrared spectra.", "Only a few kinds of bond are examined in naming a mode's motion, so it may also stretch others.", "The lines are at their harmonic, transverse frequencies. Stability away from Γ wasn't calculated. Intensities are areas, averaged over directions and for a mole of the formula as it's written. A relative one has the largest as 100. Brackets give the direction of the field that is absorbed. Only the main shares of the kinetic energy are given.", "Harmonic stretches of bonds to H lie several per cent above the real ones.", "The values leave out spin–orbit coupling.", "The remaining notes are on the crystal's structure and ground state.", "The gap in r²SCAN+rVV10 is typically 20 to 30% too narrow, by our tests."], "caution": "Some of these results are doubtful; see the notes after them.", "structure": {"cell": {"a": 4.188, "b": 6.849, "c": 7.224, "beta": 99.5}, "sites": [["Zn", "2a", 0.2317, 0, 0.4484], ["N", "2a", 0.165, 0.8788, 0.1809], ["N", "2a", 0.3928, 0.9531, 0.0681], ["H", "2a", 0.0718, 0.3983, 0.8819], ["H", "2a", 0.203, 0.7319, 0.1967], ["H", "2a", 0.2943, 0.9363, 0.9297], ["H", "2a", 0.4053, 0.1002, 0.0921], ["Te", "2a", 0.2148, 0.3742, 0.3699]], "relaxed_in": "r²SCAN+rVV10", "starting_structure": "a measured one from the Crystallography Open Database"}, "values": {"infrared_active_lines": 45, "strongest_line_cm-1": 3386, "its_intensity_km_per_mol": 395, "total_intensity_km_per_mol": 2654, "highest_polar_longitudinal_frequency_cm-1": 3435, "lines": [{"frequency_cm-1": 42, "symmetry": "A (∥ b)", "relative_intensity": 0, "raman_active": true, "kinetic_energy": "Te 53%, Zn 30%"}, {"frequency_cm-1": 57, "symmetry": "A (∥ b)", "relative_intensity": 0, "raman_active": true, "kinetic_energy": "Te 51%, Zn 31%, N 16%"}, {"frequency_cm-1": 83, "symmetry": "B (⊥ b)", "relative_intensity": 0, "raman_active": true, "kinetic_energy": "N 42%, Te 31%, Zn 21%"}, {"frequency_cm-1": 96, "symmetry": "B (⊥ b)", "relative_intensity": 0, "raman_active": true, "kinetic_energy": "N 72%", "motion": "shifts N₂H₄ groups"}, {"frequency_cm-1": 102, "symmetry": "A (∥ b)", "relative_intensity": 0, "raman_active": true, "kinetic_energy": "N 65%", "motion": "shifts N₂H₄ groups"}, {"frequency_cm-1": 108, "symmetry": "A (∥ b)", "relative_intensity": 0, "raman_active": true, "kinetic_energy": "N 60%, Zn 17%", "motion": "shifts N₂H₄ groups"}, {"frequency_cm-1": 111, "symmetry": "B (⊥ b)", "relative_intensity": 0, "raman_active": true, "kinetic_energy": "N 42%, Zn 31%, Te 19%"}, {"frequency_cm-1": 129, "symmetry": "A (∥ b)", "relative_intensity": 2, "raman_active": true, "kinetic_energy": "Te 41%, Zn 32%, N 23%"}, {"frequency_cm-1": 154, "symmetry": "B (⊥ b)", "relative_intensity": 2, "raman_active": true, "kinetic_energy": "Te 68%, Zn 17%"}, {"frequency_cm-1": 177, "symmetry": "A (∥ b)", "relative_intensity": 0, "raman_active": true, "kinetic_energy": "Zn 58%, Te 40%"}, {"frequency_cm-1": 180, "symmetry": "B (⊥ b)", "relative_intensity": 23, "raman_active": true, "kinetic_energy": "Zn 63%, Te 35%"}, {"frequency_cm-1": 183, "symmetry": "A (∥ b)", "relative_intensity": 18, "raman_active": true, "kinetic_energy": "Zn 56%, Te 34%"}, {"frequency_cm-1": 188, "symmetry": "B (⊥ b)", "relative_intensity": 3, "raman_active": true, "kinetic_energy": "Zn 63%, Te 25%"}, {"frequency_cm-1": 235, "symmetry": "A (∥ b)", "relative_intensity": 2, "raman_active": true, "kinetic_energy": "N 62%, Zn 22%"}, {"frequency_cm-1": 244, "symmetry": "B (⊥ b)", "relative_intensity": 6, "raman_active": true, "kinetic_energy": "N 66%, H 26%", "motion": "turns N₂H₄ groups"}, {"frequency_cm-1": 244, "symmetry": "A (∥ b)", "relative_intensity": 2, "raman_active": true, "kinetic_energy": "N 65%, H 31%", "motion": "turns N₂H₄ groups"}, {"frequency_cm-1": 249, "symmetry": "B (⊥ b)", "relative_intensity": 1, "raman_active": true, "kinetic_energy": "N 59%, Zn 22%, H 19%"}, {"frequency_cm-1": 364, "symmetry": "B (⊥ b)", "relative_intensity": 15, "raman_active": true, "kinetic_energy": "H 59%, N 35%", "motion": "turns N₂H₄ groups"}, {"frequency_cm-1": 367, "symmetry": "A (∥ b)", "relative_intensity": 14, "raman_active": true, "kinetic_energy": "H 56%, N 37%", "motion": "turns N₂H₄ groups"}, {"frequency_cm-1": 409, "symmetry": "A (∥ b)", "relative_intensity": 0, "raman_active": true, "kinetic_energy": "H 57%, N 39%", "motion": "turns N₂H₄ groups"}, {"frequency_cm-1": 421, "symmetry": "B (⊥ b)", "relative_intensity": 8, "raman_active": true, "kinetic_energy": "H 57%, N 39%", "motion": "turns N₂H₄ groups"}, {"frequency_cm-1": 673, "symmetry": "A (∥ b)", "relative_intensity": 21, "raman_active": true, "kinetic_energy": "H 88%", "motion": "bends N₂H₄ groups"}, {"frequency_cm-1": 679, "symmetry": "B (⊥ b)", "relative_intensity": 18, "raman_active": true, "kinetic_energy": "H 87%", "motion": "bends N₂H₄ groups"}, {"frequency_cm-1": 932, "symmetry": "B (⊥ b)", "relative_intensity": 21, "raman_active": true, "kinetic_energy": "N 76%, H 24%", "motion": "stretches N–N"}, {"frequency_cm-1": 939, "symmetry": "A (∥ b)", "relative_intensity": 0, "raman_active": true, "kinetic_energy": "N 80%, H 20%", "motion": "stretches N–N"}, {"frequency_cm-1": 1110, "symmetry": "B (⊥ b)", "relative_intensity": 23, "raman_active": true, "kinetic_energy": "H 73%, N 27%", "motion": "bends N₂H₄ groups"}, {"frequency_cm-1": 1122, "symmetry": "A (∥ b)", "relative_intensity": 0, "raman_active": true, "kinetic_energy": "H 77%, N 23%", "motion": "bends N₂H₄ groups"}, {"frequency_cm-1": 1153, "symmetry": "A (∥ b)", "relative_intensity": 0, "raman_active": true, "kinetic_energy": "H 91%", "motion": "bends N₂H₄ groups"}, {"frequency_cm-1": 1154, "symmetry": "B (⊥ b)", "relative_intensity": 67, "raman_active": true, "kinetic_energy": "H 91%", "motion": "bends N₂H₄ groups"}, {"frequency_cm-1": 1317, "symmetry": "A (∥ b)", "relative_intensity": 10, "raman_active": true, "kinetic_energy": "H 84%, N 16%", "motion": "bends N₂H₄ groups"}, {"frequency_cm-1": 1317, "symmetry": "B (⊥ b)", "relative_intensity": 12, "raman_active": true, "kinetic_energy": "H 84%, N 16%", "motion": "bends N₂H₄ groups"}, {"frequency_cm-1": 1373, "symmetry": "A (∥ b)", "relative_intensity": 4, "raman_active": true, "kinetic_energy": "H 82%, N 18%", "motion": "bends N₂H₄ groups"}, {"frequency_cm-1": 1382, "symmetry": "B (⊥ b)", "relative_intensity": 1, "raman_active": true, "kinetic_energy": "H 82%, N 18%", "motion": "bends N₂H₄ groups"}, {"frequency_cm-1": 1649, "symmetry": "A (∥ b)", "relative_intensity": 0, "raman_active": true, "kinetic_energy": "H 93%", "motion": "bends N₂H₄ groups"}, {"frequency_cm-1": 1657, "symmetry": "B (⊥ b)", "relative_intensity": 10, "raman_active": true, "kinetic_energy": "H 96%", "motion": "bends N₂H₄ groups"}, {"frequency_cm-1": 1661, "symmetry": "B (⊥ b)", "relative_intensity": 6, "raman_active": true, "kinetic_energy": "H 93%", "motion": "bends N₂H₄ groups"}, {"frequency_cm-1": 1662, "symmetry": "A (∥ b)", "relative_intensity": 11, "raman_active": true, "kinetic_energy": "H 95%", "motion": "bends N₂H₄ groups"}, {"frequency_cm-1": 3266, "symmetry": "A (∥ b)", "relative_intensity": 8, "raman_active": true, "kinetic_energy": "H 95%", "motion": "stretches N–H"}, {"frequency_cm-1": 3267, "symmetry": "B (⊥ b)", "relative_intensity": 89, "raman_active": true, "kinetic_energy": "H 95%", "motion": "stretches N–H"}, {"frequency_cm-1": 3346, "symmetry": "B (⊥ b)", "relative_intensity": 35, "raman_active": true, "kinetic_energy": "H 96%", "motion": "stretches N–H symmetrically"}, {"frequency_cm-1": 3347, "symmetry": "A (∥ b)", "relative_intensity": 3, "raman_active": true, "kinetic_energy": "H 96%", "motion": "stretches N–H symmetrically"}, {"frequency_cm-1": 3386, "symmetry": "A (∥ b)", "relative_intensity": 100, "raman_active": true, "kinetic_energy": "H 92%", "motion": "stretches N–H antisymmetrically"}, {"frequency_cm-1": 3388, "symmetry": "B (⊥ b)", "relative_intensity": 43, "raman_active": true, "kinetic_energy": "H 92%", "motion": "stretches N–H antisymmetrically"}, {"frequency_cm-1": 3430, "symmetry": "A (∥ b)", "relative_intensity": 47, "raman_active": true, "kinetic_energy": "H 92%", "motion": "stretches N–H antisymmetrically"}, {"frequency_cm-1": 3431, "symmetry": "B (⊥ b)", "relative_intensity": 46, "raman_active": true, "kinetic_energy": "H 92%", "motion": "stretches N–H antisymmetrically"}]}, "ground_state": {"method": "r²SCAN+rVV10", "program": "dft", "energy_above_hull_meV_per_atom": 134, "magnetic_order": "none"}, "notes_on_the_results": {"notes": ["The second strongest line, at 3267 cm⁻¹, is 89% as strong as the strongest, so a small error could make them change places.", "The Born charges, as means over directions and each element's atoms, are 1.81 for Zn, −0.77 for N, 0.35 for H and −1.67 for Te. A line's dipole needn't follow from the mean Born charges, since their principal values run from 1.02 to 2.27 for Zn, from −1.14 to −0.30 for N, from 0.02 to 0.83 for H and from −2.10 to −0.91 for Te.", "The stiffness against its softest strain is too small, or too uncertain, to tell whether the structure is mechanically stable."]}, "run_times": {"this_property": ["r²SCAN+rVV10 finite-difference Γ-point phonons with their ground state (16 atoms, 72 k-points): 2.1 min on 16 vCPUs (AMD EPYC).", "r²SCAN DFPT permittivity and Born charges with their ground state (16 atoms, 72 k-points, further k-points of its own for the field's response): 41 s on 16 vCPUs (Intel Xeon).", "Together these used 45 vCPU-minutes."]}}